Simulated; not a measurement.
{"formula": "CuC7H3O4N·2H2O", "space_group": "C2/c", "property": "a calculation that gave no result", "of": {"calculation": "the peeling of one layer"}, "method": {"name": "the peeling of one layer, for the crystal as relaxed in r²SCAN+rVV10", "program": "The DFT code for the ground state"}, "notes": ["Those differ slightly, which adds to the error of any difference between the runs, and can by itself fail a check.", "The remaining notes are on the crystal's structure and ground state.", "r²SCAN binds monovalent Cu in oxides too weakly against divalent Cu and the metal, by about 0.1 eV for each Cu atom in our test against measurement. So it makes Cu₂O unstable against CuO and Cu, though the real one is stable.", "Without a U, the gap in r²SCAN+rVV10 of a compound with moments on an open d shell can be several times too narrow.", "r²SCAN+rVV10 can choose the wrong magnetic order, or give one to a crystal that really has none."], "caution": "The crystal's structure or ground state is in some doubt; see the notes after the results.", "structure": {"cell": {"a": 10.082, "b": 11.804, "c": 6.843, "beta": 105.83}, "sites": [["N", "4e", 0, 0.1606, 0.25], ["H", "4e", 0, 0.8343, 0.25], ["H", "8f", -0.0773, 0.4056, 0.8874], ["H", "8f", 0.1096, 0.2746, 0.6004], ["H", "8f", 0.1959, 0.1532, 0.2147], ["Cu", "4e", 0, 0.3376, 0.25], ["C", "4e", 0, 0.926, 0.25], ["C", "8f", 0.1108, 0.1028, 0.2336], ["C", "8f", 0.1167, 0.0148, 0.7389], ["C", "8f", 0.2438, 0.0778, 0.7297], ["O", "8f", 0.0406, 0.3342, 0.5428], ["O", "8f", 0.1444, 0.4761, 0.2484], ["O", "8f", 0.2345, 0.1825, 0.7005]], "relaxed_in": "r²SCAN+rVV10", "starting_structure": "a measured one from the Crystallography Open Database"}, "ground_state": {"method": "r²SCAN+rVV10", "program": "dft", "energy_above_hull_meV_per_atom": 157, "magnetic_order": "ferromagnetic", "kind_of_order_is_decided_in_this_method": false}, "notes_on_the_results": {"notes": ["One of the crystal's layers was to be taken out into vacuum, but the free layer's band gap or moments differ so much from the crystal's that its magnetic electrons may have settled in another state, so the two energies aren't compared.", "The remaining notes are on the crystal's structure and ground state.", "Its volume ends 10% smaller than in the measured structure from which it began. The calculation leaves out thermal and zero-point expansion.", "The magnetic order is undecided, since the lowest states are too close to rank with confidence.", "The gap depends on the order: in r²SCAN+rVV10 and on the same k-points, another state, with opposed spins and no net moment, has a gap that is 0.14 eV wider."]}, "run_times": {"this_calculation": ["r²SCAN+rVV10 single point, 2 runs (spin-polarised): 16 s (44 atoms, 45 k-points) and 16 s (22 atoms, 9 k-points, cell with vacuum) on 16 vCPUs (AMD EPYC).", "r²SCAN+rVV10 single point (22 atoms, 9 k-points, spin-polarised, cell with vacuum): 1.9 min on 16 vCPUs (AMD EPYC).", "Together these used 39 vCPU-minutes."]}}